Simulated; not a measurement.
{"material": "Y(0001) on Ti-ended Ti₂AlC(0001) (211 MAX structure)", "family": "metal films on conducting carbides and nitrides", "design": {"metal": "Y(0001)", "substrate": "Ti2AlC(0001):Ti"}, "interface": "Y(0001) on Ti-ended Ti₂AlC(0001) (211 MAX structure)", "metal_structure": "hcp", "model": "A clean film on a clean face, at 0 K. It is strained to a common cell with at least six of its atoms to a layer, and never to a smaller one or a multiple of that, even where the two lattices match, so it usually meets the face at many different sites. The work of adhesion is the work to part them, or twice the metal's surface energy if that is less. The contact angle follows from it by the Young–Dupré equation.", "method": "r²SCAN+rVV10 with PAW at 450 eV, in the DFT code. The learned potential PET-MAD searched for the face's reconstruction and the film's placing, and DFT relaxed the lowest that it found, with the ceramic's lower half held and the film's outer layers rigid. There is no dipole correction. Each material's crystal and surface energy, and an insulator's band edges, were calculated once beforehand, and aren't among this design's timed runs.", "check_against_measurements": {"summary": "The work of adhesion was compared with published wetting, mostly read at second hand (Samsonov 1980, Xiao 1996, Nicholas 1998, Frage 2002, and others). Nearly all is of liquid drops, whose works were divided by 0.78, the median ratio of the liquids' measured tensions to the calculated surface energies. Only six pairs on these crystals were scored, too few for a verdict. Changes between Ag, Cu, Co and Ni on TiN were 0.89 J/m² off, against 1.68 for predicting none. The one change of substrate was 2.7 J/m² off, against a single doubtful angle for Co on ZrN, so the least change is supported only for a change of metal. On TiN and TiC, Ag, Cu, Co and Sn came out 0.5 to 1.2 J/m² too high. Pairs that reacted in the laboratory or were disputed were left out, though some are allowed here, such as Co on TiC. The angle was not scored, and the height is unchecked. Those six are all on the rock salt structure. Two that were found later, Cu on Mo₂C and Ag on Ti₂SnC, were missed by 0.1 and 0.2 J/m². The second was calculated to wet fully, so its value is just twice silver's surface energy. The other structures are unchecked, as are films of Sb, Bi and compounds.", "properties": {"work of adhesion": {"bar": "missed, with an error in a change of 1.30 J/m² where at most 0.45 was allowed, on 4 independent changes where 8 were needed", "least_change_taken_as_resolved": "1.5 J/m²"}}}, "warnings": ["This face's ending names its highest atoms, or an ionic crystal's highest cation, which needn't make up its whole outer plane."], "work_of_adhesion_J_per_m2": 2.42, "work_to_part_J_per_m2": 3.11, "work_to_part_before_sides_relax_J_per_m2": 3.13, "work_to_part_by_PET_MAD_J_per_m2": 2.75, "given_back_as_sides_relax_J_per_m2": {"film": 0.01, "ceramic": 0.01}, "contact_angle_degrees": 0, "metal_surface_energy_J_per_m2": 1.21, "ceramic_surface_energy_mean_of_both_faces_J_per_m2": 2.33, "first_layer_above_highest_ceramic_atom_angstrom": 2.85, "first_layer_to_nearest_ceramic_atom": {"Y–Al": {"least_angstrom": 7.52, "mean_angstrom": 7.54, "film_atoms": 9, "film_atoms_near_the_least": 9, "near_means_within_angstrom": 0.35}, "Y–Ti": {"least_angstrom": 3.02, "mean_angstrom": 3.13, "film_atoms": 9, "film_atoms_near_the_least": 9, "near_means_within_angstrom": 0.35}, "Y–C": {"least_angstrom": 4.01, "mean_angstrom": 4.17, "film_atoms": 9, "film_atoms_near_the_least": 9, "near_means_within_angstrom": 0.35}}, "in_the_top_angstrom_of_a_cell_of_the_bare_face": "1 Ti", "area_angstrom2": 104.7, "film_principal_strains": [-0.0004, -0.0004], "angle_as_laid_between_film_shortest_in_plane_bond_and_face_shortest_repeat_degrees": 13.9, "k_mesh": [3, 3, 1], "crystals": ["Ti₂AlC is indexed in P63/mmc, with a = 3.049 Å, c = 13.687 Å, as DFT relaxed it. It started from the Materials Project's entry mp-12990, which PET-MAD relaxed first."], "structure_relaxed_by_PET_MAD": {"cell_angstrom": [[3.049, -10.563, 0.0], [10.673, -2.641, 0.0], [0.0, 0.0, 33.859]], "elements": ["Al", "Al", "Al", "Al", "Al", "Al", "Al", "Al", "Al", "Al", "Al", "Al", "Al", "Ti", "Ti", "Ti", "Ti", "Ti", "Ti", "Ti", "Ti", "Ti", "Ti", "Ti", "Ti", "Ti", "C", "C", "C", "C", "C", "C", "C", "C", "C", "C", "C", "C", "C", "Ti", "Ti", "Ti", "Ti", "Ti", "Ti", "Ti", "Ti", "Ti", "Ti", "Ti", "Ti", "Ti", "Al", "Al", "Al", "Al", "Al", "Al", "Al", "Al", "Al", "Al", "Al", "Al", "Al", "Ti", "Ti", "Ti", "Ti", "Ti", "Ti", "Ti", "Ti", "Ti", "Ti", "Ti", "Ti", "Ti", "C", "C", "C", "C", "C", "C", "C", "C", "C", "C", "C", "C", "C", "Ti", "Ti", "Ti", "Ti", "Ti", "Ti", "Ti", "Ti", "Ti", "Ti", "Ti", "Ti", "Ti", "Y", "Y", "Y", "Y", "Y", "Y", "Y", "Y", "Y", "Y", "Y", "Y", "Y", "Y", "Y", "Y", "Y", "Y", "Y", "Y", "Y", "Y", "Y", "Y", "Y", "Y", "Y", "Y", "Y", "Y", "Y", "Y", "Y", "Y", "Y", "Y"], "positions_angstrom": [[9.148, -8.803, 5.5], [6.098, -8.803, 5.5], [3.049, -8.803, 5.5], [7.623, -6.162, 5.5], [4.574, -6.162, 5.5], [12.197, -8.803, 5.5], [6.098, -3.521, 5.5], [3.049, -3.521, 5.5], [10.673, -6.162, 5.5], [7.623, -11.444, 5.5], [1.524, -0.88, 5.5], [9.148, -3.521, 5.5], [10.673, -11.444, 5.5], [10.672, -9.683, 7.73], [7.623, -9.683, 7.73], [4.574, -9.683, 7.73], [9.148, -7.042, 7.73], [6.098, -7.042, 7.73], [3.049, -7.042, 7.73], [7.623, -4.402, 7.73], [4.574, -4.402, 7.73], [1.524, -4.402, 7.73], [6.098, -1.761, 7.73], [3.049, -1.761, 7.73], [10.672, -4.402, 7.73], [12.197, -12.324, 7.73], [12.197, -10.564, 8.892], [9.148, -10.564, 8.892], [6.098, -10.564, 8.892], [10.673, -7.923, 8.892], [7.623, -7.923, 8.892], [4.574, -7.923, 8.892], [9.148, -5.282, 8.892], [6.098, -5.282, 8.892], [3.049, -5.282, 8.892], [7.623, -2.641, 8.892], [4.574, -2.641, 8.892], [1.524, -2.641, 8.892], [10.673, -2.641, 8.892], [9.148, -8.803, 10.03], [6.099, -8.803, 10.03], [3.049, -8.803, 10.03], [7.624, -6.162, 10.03], [4.574, -6.162, 10.03], [12.198, -8.803, 10.03], [6.099, -3.521, 10.03], [3.049, -3.521, 10.03], [10.673, -6.162, 10.03], [7.624, -11.444, 10.03], [1.525, -0.88, 10.03], [9.148, -3.521, 10.03], [10.673, -11.444, 10.03], [10.661, -9.681, 12.313], [7.626, -9.68, 12.314], [4.58, -9.678, 12.3], [9.146, -7.05, 12.315], [6.102, -7.039, 12.31], [3.043, -7.034, 12.304], [7.615, -4.412, 12.306], [4.571, -4.402, 12.306], [1.524, -4.407, 12.309], [6.088, -1.762, 12.309], [3.057, -1.763, 12.306], [10.675, -4.414, 12.301], [12.186, -12.325, 12.298], [9.143, -8.81, 14.613], [6.105, -8.792, 14.589], [3.037, -8.803, 14.557], [7.628, -6.177, 14.598], [4.569, -6.157, 14.585], [12.182, -8.811, 14.592], [6.088, -3.539, 14.588], [3.058, -3.531, 14.59], [10.684, -6.186, 14.59], [7.624, -11.446, 14.597], [1.541, -0.884, 14.563], [9.147, -3.548, 14.56], [10.649, -11.458, 14.582], [12.172, -10.589, 15.72], [9.132, -10.579, 15.758], [6.095, -10.548, 15.732], [10.675, -7.943, 15.761], [7.625, -7.918, 15.765], [4.56, -7.909, 15.716], [9.174, -5.301, 15.73], [6.1, -5.288, 15.745], [3.044, -5.293, 15.742], [7.614, -2.673, 15.718], [4.571, -2.651, 15.751], [1.546, -2.651, 15.725], [13.727, -13.216, 15.692], [10.65, -9.734, 16.909], [7.599, -9.662, 16.918], [4.54, -9.648, 16.834], [9.181, -7.044, 16.924], [6.067, -7.027, 16.9], [2.997, -7.07, 16.856], [7.663, -4.436, 16.873], [4.564, -4.415, 16.911], [1.54, -4.404, 16.904], [6.101, -1.806, 16.899], [3.054, -1.724, 16.877], [10.728, -4.394, 16.842], [12.189, -12.381, 16.824], [16.678, -16.265, 19.709], [13.049, -15.372, 19.734], [20.212, -17.123, 19.712], [15.7, -12.789, 19.753], [12.127, -11.786, 19.759], [19.289, -13.606, 19.732], [17.738, -19.761, 19.716], [14.125, -18.826, 19.736], [21.244, -20.714, 19.736], [18.711, -15.668, 22.642], [15.146, -14.795, 22.62], [11.597, -13.899, 22.622], [17.697, -12.166, 22.634], [14.148, -11.273, 22.621], [10.598, -10.38, 22.631], [19.732, -19.192, 22.64], [16.18, -18.315, 22.64], [12.606, -17.42, 22.632], [16.677, -16.263, 25.517], [13.119, -15.383, 25.517], [20.234, -17.143, 25.517], [15.66, -12.742, 25.517], [12.103, -11.862, 25.517], [19.218, -13.622, 25.517], [17.693, -19.784, 25.517], [14.136, -18.904, 25.517], [21.251, -20.664, 25.517], [18.71, -15.676, 28.359], [15.152, -14.796, 28.359], [11.594, -13.916, 28.359], [17.693, -12.155, 28.359], [14.136, -11.275, 28.359], [10.578, -10.394, 28.359], [19.726, -19.197, 28.359], [16.169, -18.317, 28.359], [12.611, -17.437, 28.359]]}, "structure_relaxed_by_DFT": {"cell_angstrom": [[3.049, -10.563, 0.0], [10.673, -2.641, 0.0], [0.0, 0.0, 33.859]], "elements": ["Al", "Al", "Al", "Al", "Al", "Al", "Al", "Al", "Al", "Al", "Al", "Al", "Al", "Ti", "Ti", "Ti", "Ti", "Ti", "Ti", "Ti", "Ti", "Ti", "Ti", "Ti", "Ti", "Ti", "C", "C", "C", "C", "C", "C", "C", "C", "C", "C", "C", "C", "C", "Ti", "Ti", "Ti", "Ti", "Ti", "Ti", "Ti", "Ti", "Ti", "Ti", "Ti", "Ti", "Ti", "Al", "Al", "Al", "Al", "Al", "Al", "Al", "Al", "Al", "Al", "Al", "Al", "Al", "Ti", "Ti", "Ti", "Ti", "Ti", "Ti", "Ti", "Ti", "Ti", "Ti", "Ti", "Ti", "Ti", "C", "C", "C", "C", "C", "C", "C", "C", "C", "C", "C", "C", "C", "Ti", "Ti", "Ti", "Ti", "Ti", "Ti", "Ti", "Ti", "Ti", "Ti", "Ti", "Ti", "Ti", "Y", "Y", "Y", "Y", "Y", "Y", "Y", "Y", "Y", "Y", "Y", "Y", "Y", "Y", "Y", "Y", "Y", "Y", "Y", "Y", "Y", "Y", "Y", "Y", "Y", "Y", "Y", "Y", "Y", "Y", "Y", "Y", "Y", "Y", "Y", "Y"], "positions_angstrom": [[9.148, -8.803, 5.5], [6.098, -8.803, 5.5], [3.049, -8.803, 5.5], [7.623, -6.162, 5.5], [4.574, -6.162, 5.5], [12.197, -8.803, 5.5], [6.098, -3.521, 5.5], [3.049, -3.521, 5.5], [10.673, -6.162, 5.5], [7.623, -11.444, 5.5], [1.524, -0.88, 5.5], [9.148, -3.521, 5.5], [10.673, -11.444, 5.5], [10.672, -9.683, 7.73], [7.623, -9.683, 7.73], [4.574, -9.683, 7.73], [9.148, -7.042, 7.73], [6.098, -7.042, 7.73], [3.049, -7.042, 7.73], [7.623, -4.402, 7.73], [4.574, -4.402, 7.73], [1.524, -4.402, 7.73], [6.098, -1.761, 7.73], [3.049, -1.761, 7.73], [10.672, -4.402, 7.73], [12.197, -12.324, 7.73], [12.197, -10.564, 8.892], [9.148, -10.564, 8.892], [6.098, -10.564, 8.892], [10.673, -7.923, 8.892], [7.623, -7.923, 8.892], [4.574, -7.923, 8.892], [9.148, -5.282, 8.892], [6.098, -5.282, 8.892], [3.049, -5.282, 8.892], [7.623, -2.641, 8.892], [4.574, -2.641, 8.892], [1.524, -2.641, 8.892], [10.673, -2.641, 8.892], [9.148, -8.803, 10.03], [6.099, -8.803, 10.03], [3.049, -8.803, 10.03], [7.624, -6.162, 10.03], [4.574, -6.162, 10.03], [12.198, -8.803, 10.03], [6.099, -3.521, 10.03], [3.049, -3.521, 10.03], [10.673, -6.162, 10.03], [7.624, -11.444, 10.03], [1.525, -0.88, 10.03], [9.148, -3.521, 10.03], [10.673, -11.444, 10.03], [10.668, -9.678, 12.315], [7.63, -9.678, 12.316], [4.581, -9.677, 12.307], [9.149, -7.045, 12.317], [6.102, -7.039, 12.312], [3.047, -7.032, 12.307], [7.621, -4.408, 12.309], [4.575, -4.399, 12.306], [1.525, -4.4, 12.31], [6.097, -1.76, 12.309], [3.058, -1.76, 12.307], [10.676, -4.406, 12.308], [12.193, -12.322, 12.306], [9.148, -8.798, 14.61], [6.11, -8.79, 14.588], [3.048, -8.794, 14.564], [7.632, -6.166, 14.595], [4.576, -6.152, 14.581], [12.188, -8.799, 14.587], [6.099, -3.523, 14.58], [3.055, -3.519, 14.582], [10.678, -6.169, 14.591], [7.628, -11.435, 14.588], [1.536, -0.876, 14.568], [9.152, -3.527, 14.567], [10.664, -11.44, 14.582], [12.192, -10.565, 15.735], [9.144, -10.566, 15.758], [6.101, -10.554, 15.739], [10.677, -7.923, 15.764], [7.625, -7.914, 15.769], [4.57, -7.907, 15.729], [9.161, -5.28, 15.746], [6.1, -5.274, 15.737], [3.052, -5.276, 15.734], [7.623, -2.648, 15.726], [4.576, -2.642, 15.732], [1.54, -2.637, 15.732], [13.728, -13.201, 15.711], [10.668, -9.706, 16.896], [7.614, -9.676, 16.904], [4.56, -9.656, 16.838], [9.165, -7.03, 16.912], [6.076, -7.021, 16.886], [3.025, -7.041, 16.858], [7.642, -4.409, 16.868], [4.571, -4.398, 16.905], [1.542, -4.389, 16.886], [6.104, -1.788, 16.88], [3.064, -1.74, 16.873], [10.71, -4.382, 16.849], [12.202, -12.346, 16.836], [16.684, -16.242, 19.741], [13.079, -15.39, 19.786], [20.219, -17.192, 19.749], [15.676, -12.766, 19.799], [12.104, -11.848, 19.817], [19.273, -13.63, 19.744], [17.672, -19.782, 19.769], [14.122, -18.856, 19.747], [21.233, -20.71, 19.753], [18.72, -15.678, 22.628], [15.141, -14.802, 22.648], [11.586, -13.907, 22.652], [17.702, -12.178, 22.626], [14.145, -11.281, 22.653], [10.592, -10.379, 22.628], [19.719, -19.212, 22.629], [16.164, -18.308, 22.629], [12.593, -17.432, 22.622], [16.679, -16.261, 25.477], [13.121, -15.381, 25.477], [20.236, -17.141, 25.477], [15.662, -12.74, 25.477], [12.104, -11.859, 25.477], [19.22, -13.62, 25.477], [17.695, -19.782, 25.477], [14.138, -18.902, 25.477], [21.253, -20.662, 25.477], [18.712, -15.674, 28.319], [15.154, -14.794, 28.319], [11.596, -13.913, 28.319], [17.695, -12.153, 28.319], [14.138, -11.272, 28.319], [10.58, -10.392, 28.319], [19.728, -19.195, 28.319], [16.17, -18.315, 28.319], [12.613, -17.435, 28.319]]}, "work_of_adhesion_is_capped": "The calculated work to part is larger than the metal's own work of cohesion, so the work of adhesion is the latter. The work to part is the interface's, and a margin of under about 0.1 J/m² doesn't settle which would break first.", "run_times": ["search of a film's placings with PET-MAD (140 atoms): 35 s on 16 vCPUs (Intel Xeon).", "r²SCAN+rVV10 relaxation of a slab, 5 runs (36 to 140 atoms): 57 to 382 s each on 16 vCPUs (AMD EPYC, Intel Xeon)."]}